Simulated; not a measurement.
{"material": "TiAl(101) on SrHfO₃(001) (orthorhombic perovskite structure)", "family": "metal films on oxides and halides", "design": {"metal": "TiAl(101)", "substrate": "SrHfO3(001)"}, "interface": "TiAl(101) on SrHfO₃(001) (orthorhombic perovskite structure)", "metal_structure": "L1₀", "model": "A clean film on a clean face, at 0 K. It is strained to a common cell with at least six of its atoms to a layer, and never to a smaller one or a multiple of that, even where the two lattices match, so it usually meets the face at many different sites. The work of adhesion is the work to part them, or twice the metal's surface energy if that is less. The contact angle follows from it by the Young–Dupré equation.", "method": "r²SCAN+rVV10 with PAW at 450 eV, in the DFT code. The learned potential PET-MAD searched for the face's reconstruction and the film's placing, and DFT relaxed the lowest that it found, with the ceramic's lower half held and the film's outer layers rigid. There is no dipole correction. Each material's crystal and surface energy, and an insulator's band edges, were calculated once beforehand, and aren't among this design's timed runs.", "check_against_measurements": {"summary": "The work of adhesion was compared with published wetting, mostly read at second hand (Harding 1970, Ogino 1973, Li 1992, Gladkikh 2015, and others). Nearly all is of liquid drops, whose works were divided by 0.78, the median ratio of the liquids' measured tensions to the calculated surface energies. On 46 pairs, changes were 0.73 J/m² off, against 0.84 for predicting none, but changes of substrate alone were no better than predicting none, and Fe, Co and Ni on silica came out about 1 J/m² too low. So the least change is supported only for a change of metal. A single contact angle, fitted to all pairs, does better, at 0.60. Pairs that reacted in the laboratory were left out, though some are allowed here, such as Ti on MgO. The angle was not scored, and the height and the barrier are unchecked. Three pairs that were found later, on Y₂O₃ and BaTiO₃, were missed by 0.4 to 0.6 J/m², and leave those figures nearly as they are. Only 16 of the listed crystals were compared, so the rest are unchecked, as are films of Sb, Bi and compounds.", "properties": {"work of adhesion": {"bar": "missed, with an error in a change of 0.73 J/m² where at most 0.45 was allowed, and 73% of signs right where 80% were needed", "least_change_taken_as_resolved": "0.8 J/m²"}}, "failed": {"a work of adhesion's change between two substrates": "an error in a change of 0.68 J/m², against a bar of 0.45 and 0.60 for predicting no change"}}, "warnings": ["A barrier below about 1 eV may be no barrier at all, since r²SCAN's Fermi level stops near its own conduction edge, which lies up to 0.8 eV below HSE06's.", "The film is perfectly ordered, and none of its elements is let gather at a face. Its contact angle is only formal."], "work_of_adhesion_J_per_m2": 1.8, "work_to_part_J_per_m2": 1.8, "work_to_part_before_sides_relax_J_per_m2": 3.29, "work_to_part_by_PET_MAD_J_per_m2": 1.43, "given_back_as_sides_relax_J_per_m2": {"film": 0.18, "ceramic": 1.31}, "contact_angle_degrees": 97, "metal_surface_energy_J_per_m2": 2.05, "ceramic_surface_energy_mean_of_both_faces_J_per_m2": 1.63, "first_layer_above_highest_ceramic_atom_angstrom": 1.08, "first_layer_to_nearest_ceramic_atom": {"Al–O": {"least_angstrom": 1.93, "mean_angstrom": 2.85, "film_atoms": 7, "film_atoms_near_the_least": 2, "near_means_within_angstrom": 0.35}, "Al–Sr": {"least_angstrom": 3.25, "mean_angstrom": 3.63, "film_atoms": 7, "film_atoms_near_the_least": 4, "near_means_within_angstrom": 0.35}, "Al–Hf": {"least_angstrom": 2.99, "mean_angstrom": 3.55, "film_atoms": 7, "film_atoms_near_the_least": 3, "near_means_within_angstrom": 0.35}, "Ti–O": {"least_angstrom": 1.91, "mean_angstrom": 2.09, "film_atoms": 7, "film_atoms_near_the_least": 7, "near_means_within_angstrom": 0.35}, "Ti–Sr": {"least_angstrom": 3.2, "mean_angstrom": 3.62, "film_atoms": 7, "film_atoms_near_the_least": 4, "near_means_within_angstrom": 0.35}, "Ti–Hf": {"least_angstrom": 3.01, "mean_angstrom": 3.5, "film_atoms": 7, "film_atoms_near_the_least": 3, "near_means_within_angstrom": 0.35}}, "in_the_top_angstrom_of_a_cell_of_the_bare_face": "4 O, 2 Sr and 2 Hf", "area_angstrom2": 94.1, "film_principal_strains": [0.0366, -0.063], "angle_as_laid_between_film_shortest_in_plane_bond_and_face_shortest_repeat_degrees": 25.1, "k_mesh": [3, 3, 1], "electron_barrier_with_HSE06_edges_eV": 0.98, "ceramic_HSE06_gap_on_its_mesh_eV": 5.88, "barrier_range_over_the_middle_atoms_eV": 0.42, "barrier_definition": "The bulk's HSE06 conduction edge, lined up on the electrostatic potential at the slab's middle atoms, less the slab's r²SCAN+rVV10 Fermi level. The range is the span of those atoms' line-ups. That span is between single sites of a thin, relaxed slab, and isn't the mean's error. In 173 test designs the innermost atoms alone moved the mean by at most about 0.25 eV.", "bulk_HSE06_and_r2SCAN_edges_seconds_on_16_CPUs": 79, "crystals": ["SrHfO₃ is indexed in Pnma, with a = 5.781 Å, b = 8.139 Å, c = 5.754 Å, as DFT relaxed it. It started from the Materials Project's entry mp-3378, which PET-MAD relaxed first.", "TiAl is indexed in P4/mmm, with a = 2.806 Å, c = 4.057 Å, as DFT relaxed it. It started from the Materials Project's entry mp-1953, which PET-MAD relaxed first."], "structure_relaxed_by_PET_MAD": {"cell_angstrom": [[5.781, 8.139, 0.0], [-5.781, 8.139, 0.0], [0.0, 0.0, 30.453]], "elements": ["O", "O", "O", "O", "O", "O", "Sr", "Sr", "Hf", "Hf", "Hf", "Hf", "Sr", "Sr", "O", "O", "O", "O", "O", "O", "O", "O", "O", "O", "O", "O", "Sr", "Sr", "Hf", "Hf", "Hf", "Hf", "Sr", "Sr", "O", "O", "O", "O", "O", "O", "O", "O", "O", "O", "O", "O", "Sr", "Sr", "Hf", "Hf", "Hf", "Hf", "Sr", "Sr", "O", "O", "O", "O", "O", "O", "O", "O", "O", "O", "O", "O", "Sr", "Sr", "Hf", "Hf", "Hf", "Hf", "Sr", "Sr", "O", "O", "O", "O", "O", "O", "Ti", "Ti", "Ti", "Ti", "Ti", "Ti", "Ti", "Al", "Al", "Al", "Al", "Al", "Al", "Al", "Ti", "Ti", "Ti", "Ti", "Ti", "Ti", "Ti", "Al", "Al", "Al", "Al", "Al", "Al", "Al", "Ti", "Ti", "Ti", "Ti", "Ti", "Ti", "Ti", "Al", "Al", "Al", "Al", "Al", "Al", "Al", "Ti", "Ti", "Ti", "Ti", "Ti", "Ti", "Ti", "Al", "Al", "Al", "Al", "Al", "Al", "Al"], "positions_angstrom": [[3.882, 8.093, 5.5], [-1.899, 8.093, 5.5], [-1.899, 12.255, 5.5], [-1.899, 4.115, 5.5], [0.201, 10.174, 6.038], [0.201, 2.034, 6.038], [2.731, 6.104, 6.349], [-3.05, 6.104, 6.349], [5.54, 8.187, 6.476], [-0.242, 8.187, 6.476], [-0.242, 4.021, 6.476], [-0.242, 12.161, 6.476], [-3.032, 10.174, 6.189], [2.749, 10.174, 6.189], [0.145, 6.104, 6.472], [0.145, 14.243, 6.472], [1.655, 3.899, 7.608], [1.655, 12.039, 7.608], [-4.126, 8.309, 7.608], [1.655, 8.309, 7.608], [-1.138, 8.389, 8.194], [4.643, 8.389, 8.194], [-1.138, 11.958, 8.194], [-1.138, 3.819, 8.194], [3.046, 6.104, 8.876], [-2.735, 6.104, 8.876], [0.161, 2.034, 9.342], [0.161, 10.174, 9.342], [-2.946, 8.123, 9.261], [2.835, 8.123, 9.261], [2.835, 4.086, 9.261], [2.835, 12.225, 9.261], [-0.151, 14.243, 9.324], [-0.151, 6.104, 9.324], [-2.991, 10.174, 9.632], [2.79, 10.174, 9.632], [1.257, 4.371, 10.546], [1.257, 12.51, 10.546], [1.257, 7.838, 10.546], [-4.524, 7.838, 10.546], [4.115, 7.895, 11.003], [-1.671, 7.888, 10.997], [-1.669, 12.458, 10.971], [-1.665, 4.314, 11.004], [-0.068, 10.165, 11.947], [-0.163, 2.023, 11.963], [2.759, 6.097, 12.171], [-3.014, 6.117, 12.153], [5.758, 8.11, 12.182], [-0.021, 8.082, 12.194], [0.016, 4.086, 12.157], [-0.047, 12.235, 12.146], [-2.769, 10.104, 12.158], [2.928, 10.115, 12.155], [0.176, 6.093, 12.511], [0.188, 14.241, 12.454], [1.722, 3.689, 13.355], [1.56, 11.995, 13.519], [-4.188, 8.486, 13.632], [1.58, 8.361, 13.513], [-1.271, 8.219, 13.925], [4.587, 8.069, 13.901], [-1.221, 12.145, 13.872], [-1.106, 4.104, 13.931], [2.658, 6.09, 14.692], [-3.005, 6.12, 14.695], [0.003, 1.975, 14.894], [0.067, 10.142, 14.868], [-2.898, 8.113, 15.232], [2.922, 8.124, 15.104], [2.833, 4.063, 15.036], [2.979, 12.194, 14.914], [0.02, 14.202, 14.91], [0.079, 6.16, 15.053], [-2.511, 10.206, 15.497], [3.135, 10.181, 14.878], [0.992, 3.925, 15.941], [3.023, 12.53, 16.907], [1.414, 8.416, 16.479], [-4.617, 7.576, 16.573], [-1.302, 21.001, 18.178], [0.397, 25.606, 17.998], [1.136, 19.911, 17.775], [2.797, 24.515, 18.122], [-3.806, 22.216, 17.951], [3.605, 18.586, 17.633], [-0.488, 15.283, 18.004], [-1.652, 23.892, 17.978], [-0.073, 28.528, 17.899], [0.787, 22.643, 18.246], [-3.406, 19.275, 18.121], [1.588, 16.97, 17.998], [3.313, 21.626, 17.892], [-0.923, 18.077, 18.095], [-0.061, 24.106, 20.333], [-4.221, 20.672, 20.328], [2.446, 22.923, 20.359], [-1.743, 19.452, 20.367], [-2.529, 25.288, 20.272], [4.903, 21.819, 20.301], [0.78, 18.298, 20.322], [-2.147, 22.383, 20.32], [-0.49, 27.041, 20.243], [0.363, 21.154, 20.373], [1.971, 25.849, 20.364], [1.176, 15.41, 20.288], [2.848, 20.038, 20.186], [-1.301, 16.565, 20.342], [-0.522, 22.553, 22.645], [1.129, 27.204, 22.645], [1.955, 21.39, 22.645], [-2.174, 17.902, 22.645], [-3.0, 23.716, 22.645], [4.433, 20.228, 22.645], [0.304, 16.739, 22.645], [-2.587, 20.809, 22.645], [-0.935, 25.46, 22.645], [-0.11, 19.646, 22.645], [1.542, 24.297, 22.645], [0.716, 13.833, 22.645], [2.368, 18.484, 22.645], [4.02, 23.135, 22.645], [-1.057, 21.048, 24.953], [0.595, 25.699, 24.953], [1.421, 19.885, 24.953], [3.072, 24.536, 24.953], [-3.534, 22.211, 24.953], [3.898, 18.722, 24.953], [-0.231, 15.234, 24.953], [-1.47, 23.955, 24.953], [0.182, 28.606, 24.953], [1.008, 22.792, 24.953], [-3.122, 19.304, 24.953], [1.834, 16.978, 24.953], [3.485, 21.629, 24.953], [-0.644, 18.141, 24.953]]}, "structure_relaxed_by_DFT": {"cell_angstrom": [[5.781, 8.139, 0.0], [-5.781, 8.139, 0.0], [0.0, 0.0, 30.453]], "elements": ["O", "O", "O", "O", "O", "O", "Sr", "Sr", "Hf", "Hf", "Hf", "Hf", "Sr", "Sr", "O", "O", "O", "O", "O", "O", "O", "O", "O", "O", "O", "O", "Sr", "Sr", "Hf", "Hf", "Hf", "Hf", "Sr", "Sr", "O", "O", "O", "O", "O", "O", "O", "O", "O", "O", "O", "O", "Sr", "Sr", "Hf", "Hf", "Hf", "Hf", "Sr", "Sr", "O", "O", "O", "O", "O", "O", "O", "O", "O", "O", "O", "O", "Sr", "Sr", "Hf", "Hf", "Hf", "Hf", "Sr", "Sr", "O", "O", "O", "O", "O", "O", "Ti", "Ti", "Ti", "Ti", "Ti", "Ti", "Ti", "Al", "Al", "Al", "Al", "Al", "Al", "Al", "Ti", "Ti", "Ti", "Ti", "Ti", "Ti", "Ti", "Al", "Al", "Al", "Al", "Al", "Al", "Al", "Ti", "Ti", "Ti", "Ti", "Ti", "Ti", "Ti", "Al", "Al", "Al", "Al", "Al", "Al", "Al", "Ti", "Ti", "Ti", "Ti", "Ti", "Ti", "Ti", "Al", "Al", "Al", "Al", "Al", "Al", "Al"], "positions_angstrom": [[3.882, 8.093, 5.5], [-1.899, 8.093, 5.5], [-1.899, 12.255, 5.5], [-1.899, 4.115, 5.5], [0.201, 10.174, 6.038], [0.201, 2.034, 6.038], [2.731, 6.104, 6.349], [-3.05, 6.104, 6.349], [5.54, 8.187, 6.476], [-0.242, 8.187, 6.476], [-0.242, 4.021, 6.476], [-0.242, 12.161, 6.476], [-3.032, 10.174, 6.189], [2.749, 10.174, 6.189], [0.145, 6.104, 6.472], [0.145, 14.243, 6.472], [1.655, 3.899, 7.608], [1.655, 12.039, 7.608], [-4.126, 8.309, 7.608], [1.655, 8.309, 7.608], [-1.138, 8.389, 8.194], [4.643, 8.389, 8.194], [-1.138, 11.958, 8.194], [-1.138, 3.819, 8.194], [3.046, 6.104, 8.876], [-2.735, 6.104, 8.876], [0.161, 2.034, 9.342], [0.161, 10.174, 9.342], [-2.946, 8.123, 9.261], [2.835, 8.123, 9.261], [2.835, 4.086, 9.261], [2.835, 12.225, 9.261], [-0.151, 14.243, 9.324], [-0.151, 6.104, 9.324], [-2.991, 10.174, 9.632], [2.79, 10.174, 9.632], [1.257, 4.371, 10.546], [1.257, 12.51, 10.546], [1.257, 7.838, 10.546], [-4.524, 7.838, 10.546], [4.115, 7.876, 10.958], [-1.676, 7.863, 10.947], [-1.666, 12.501, 10.916], [-1.664, 4.337, 10.952], [-0.118, 10.165, 11.881], [-0.19, 2.021, 11.904], [2.74, 6.093, 12.156], [-3.016, 6.122, 12.177], [5.753, 8.11, 12.183], [-0.054, 8.083, 12.19], [-0.003, 4.081, 12.161], [-0.072, 12.235, 12.14], [-2.784, 10.078, 12.221], [2.917, 10.117, 12.165], [0.151, 6.094, 12.488], [0.191, 14.241, 12.426], [1.687, 3.687, 13.307], [1.522, 11.963, 13.472], [-4.245, 8.48, 13.627], [1.539, 8.398, 13.474], [-1.329, 8.218, 13.855], [4.54, 8.056, 13.839], [-1.278, 12.168, 13.813], [-1.181, 4.104, 13.87], [2.592, 6.1, 14.64], [-3.06, 6.111, 14.698], [-0.052, 1.96, 14.926], [0.024, 10.139, 14.851], [-2.927, 8.116, 15.273], [2.88, 8.119, 15.048], [2.765, 4.083, 15.022], [2.917, 12.182, 14.9], [-0.002, 14.211, 14.895], [0.017, 6.167, 15.069], [-2.546, 10.222, 15.396], [3.124, 10.166, 14.832], [0.927, 3.938, 15.881], [3.106, 12.479, 16.862], [1.391, 8.387, 16.433], [-4.649, 7.574, 16.587], [-1.277, 21.022, 18.154], [0.405, 25.619, 17.931], [1.123, 19.934, 17.758], [2.822, 24.51, 18.052], [-3.789, 22.218, 17.908], [3.583, 18.612, 17.536], [-0.461, 15.284, 17.969], [-1.631, 23.884, 17.917], [-0.032, 28.512, 17.809], [0.806, 22.656, 18.217], [-3.351, 19.258, 18.072], [1.608, 16.986, 17.951], [3.328, 21.596, 17.87], [-0.899, 18.077, 18.085], [-0.045, 24.104, 20.282], [-4.191, 20.67, 20.273], [2.467, 22.915, 20.327], [-1.712, 19.454, 20.341], [-2.512, 25.272, 20.216], [4.927, 21.814, 20.266], [0.794, 18.271, 20.283], [-2.132, 22.404, 20.273], [-0.478, 27.042, 20.186], [0.389, 21.158, 20.334], [1.992, 25.852, 20.292], [1.197, 15.408, 20.248], [2.87, 20.035, 20.153], [-1.289, 16.552, 20.302], [-0.482, 22.557, 22.588], [1.169, 27.208, 22.588], [1.995, 21.394, 22.588], [-2.134, 17.906, 22.588], [-2.96, 23.72, 22.588], [4.473, 20.231, 22.588], [0.344, 16.743, 22.588], [-2.547, 20.813, 22.588], [-0.895, 25.464, 22.588], [-0.069, 19.65, 22.588], [1.582, 24.301, 22.588], [0.756, 13.836, 22.588], [2.408, 18.487, 22.588], [4.06, 23.138, 22.588], [-1.017, 21.052, 24.896], [0.635, 25.703, 24.896], [1.461, 19.889, 24.896], [3.112, 24.54, 24.896], [-3.494, 22.215, 24.896], [3.938, 18.726, 24.896], [-0.191, 15.238, 24.896], [-1.43, 23.959, 24.896], [0.222, 28.61, 24.896], [1.048, 22.796, 24.896], [-3.082, 19.308, 24.896], [1.874, 16.982, 24.896], [3.525, 21.633, 24.896], [-0.604, 18.145, 24.896]]}, "notes_on_the_results": {"warnings": ["The ceramic's top, from which the height is taken, is at its highest O, and 0.89 Å above the bare face's. Of the atoms in its outer 1 Å, 3 of 8 O have risen by 0.46 to 0.89 Å, 1 of 4 Hf has risen by 0.28 Å, 3 of 8 O have sunk by 0.29 to 0.60 Å and 3 of 4 Sr have sunk by 0.23 to 0.45 Å. The rest have kept their heights within 0.1 Å."]}, "run_times": ["search of a film's placings with PET-MAD (136 atoms): 117 s on 16 vCPUs (AMD EPYC).", "r²SCAN+rVV10 relaxation of a slab, 6 runs (56 to 136 atoms): 69 to 1,191 s each on 16 vCPUs (AMD EPYC, Intel Xeon).", "r²SCAN+rVV10 levels of a slab (136 atoms): 142 s on 16 vCPUs (Intel Xeon)."]}